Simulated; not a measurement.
{"formula": "MgCd7Te8", "space_group": "F-43m", "property": "point defect", "of": {"defect": "interstitial Cd"}, "method": {"name": "r²SCAN+rVV10 supercell at one k-point, searched from several starting structures in PBEsol, corrected for its size, and set against HSE06's band edges", "program": "VASP 6.6.1, with our DFT code for the band edges and the permittivity, and pydefect 0.10.1 for the correction", "known_error": "This sort of defect wasn't checked systematically, but donors' levels deeper than 0.1 eV were 0.4 eV from measured ones on average, and anion vacancies' 0.6 eV; formation energies were 0.5 eV off for Schottky and Frenkel pairs, nearly all in halides, and a like calculation of neutral oxygen vacancies was 0.8 eV off."}, "notes": ["Charges from +2 to 0 were calculated, in a supercell of 64 atoms whose images lie 13.0 Å apart. There, at one mean-value k-point, away from Γ, VASP relaxed 16 defect structures with PBEsol, and then, with r²SCAN+rVV10, the best at each charge that the defect held. A relaxation stops, often at its first step in the second functional, once it is predicted to gain under 4 meV more in the first or 8 meV in the second, and that gain is counted. One that runs out of steps may have up to 50 meV left. The size correction (after Kumagai and Oba) uses a static permittivity of 9.9.", "Each charge's spin was chosen in PBEsol, at a k-point that splits degenerate levels, so a higher one may be the true one. Only its likeliest places were calculated, so a lower one may have been missed. Only the nearest neighbours are listed, so longer bonds may be left out.", "The remaining notes are on the crystal's structure and ground state.", "The gap in r²SCAN+rVV10 is typically 20 to 30% too narrow, by our tests.", "With spin–orbit coupling a gap in r²SCAN+rVV10 is usually too narrow, so it needn't be nearer the real one than the gap without."], "caution": "The crystal's structure or ground state is in some doubt; see the notes after the results.", "values": {"host_band_gap_eV": 1.76, "stable_charges": [2, 0], "further_charges_may_be_stable": true, "transition_levels": [{"charges": "+2/0", "above_valence_band_eV": 1.43, "below_conduction_band_eV": 0.33}], "formation_energy_with_fermi_level_at_valence_band_top_eV": {"+2": -0.88, "+1": 0.62, "0": 1.97}, "formation_energy_with_fermi_level_in_mid_gap_eV": 0.88, "growth_for_these_energies": {"favours_the_defect": "most", "chemical_potentials_from_elements_at_0_K_eV": {"Cd": 0.0}, "in_equilibrium_with": ["elemental Cd"]}, "opposite_growth": {"chemical_potentials_from_elements_at_0_K_eV": {"Cd": -0.94}, "in_equilibrium_with": ["solid CdTe from the Materials Project", "solid MgTe₂ from the Materials Project"], "adds_to_formation_energy_eV": 0.94}, "capture_of_a_carrier": {"charge_before": 0, "captures": "hole", "zero_phonon_line_eV": 1.35, "relaxation_energy_eV": 0.17, "mean_phonon_energy_meV": 17, "huang_rhys_factor": null, "classical_barrier_to_nonradiative_capture_eV": null, "emission_peak_if_radiative_eV": 1.18, "emission_width_at_300_K_eV": 0.23}}, "structure": {"cell": {"a": 13.013}, "sites": [["Mg", "4a", 0, 0, 0], ["Cd", "4b", 0.5, 0.5, 0.5], ["Cd", "24g", 0.0007, 0.25, 0.25], ["Te", "16e", 0.1236, 0.1236, 0.1236], ["Te", "16e", 0.625, 0.625, 0.625]], "relaxed_in": "r²SCAN+rVV10", "starting_structure": "an ordered model of a disordered alloy, made by putting other elements into a structure from the Materials Project or the Crystallography Open Database and relaxing it with the learned potential PET-OMat"}, "ground_state": {"method": "r²SCAN+rVV10", "program": "our DFT code", "energy_above_hull_meV_per_atom": 1, "magnetic_order": "none"}, "notes_on_the_results": {"notes": ["Aligned by the mean electrostatic potential, HSE06's valence-band top lies 0.23 eV below r²SCAN+rVV10's, and its conduction-band bottom 0.17 eV above r²SCAN+rVV10's, whose gap is 1.36 eV with the supercell's settings. These values leave out spin–orbit coupling, which narrows the ground state's gap by 0.26 eV. Unless it is said below, a deep level stays put while those edges move, so its depth changes by that edge's shift.", "The level (+2/0) takes more than one electron at once, but there the charge +1 lies 0.08 eV higher, so near that a negative U isn't shown.", "At a charge of +2, it has 4 Te at 2.79 to 2.91 Å and 1 Mg at 3.36 Å, and one Mg atom has moved 3.3 Å away from it. At a charge of 0, it has 1 Mg at 2.88 Å, 3 Cd at 2.90 to 2.93 Å and 6 Te at 3.33 Å.", "These energies put the crystal 1 meV per atom above its competing phases of other formulas, which is within the functional's error, so it is taken as level with them, which narrows the chemical potentials' range or fixes them.", "At a charge of 0 the defect can capture a hole from the valence-band top, which frees 1.35 eV. The atoms then move, and give 0.17 eV to phonons, so the emission peaks at 1.18 eV. Of that relaxation, 0.05 eV is the correction for the cell's size, mostly for the ions' polarisation beyond it. The motion and its forces are only those within the cell. By the forces that set off that motion, the phonons' mean energy is 17 meV. That makes the band 0.13 eV wide at half its height in the cold, and 0.23 eV at 300 K. The classical barrier to capture and the Huang–Rhys factor are too sensitive to the small forces that were left on the initial structure to be given. Any error in HSE06's gap passes into these energies. This capture is at the level (+1/0), 1.35 eV above the valence-band top and 0.41 eV below the conduction-band bottom. That isn't among the levels above, since the state at a charge of +1 misses being stable by 0.08 eV where it comes nearest. In that state, with one unpaired electron and 42% of the atoms' spin on one Cd, it has 3 Cd at 2.98 Å, 1 Mg at 3.00 Å and 6 Te at 3.26 Å. Stiff modes rule the phonons' mean energy, so a Huang–Rhys factor made from it would be a lower bound. In our tests in GaN, this method's emission peaks were 0.15 to 0.9 eV too low.", "No run was made at a negative charge, since the search stops where PBEsol shows no level of the defect's own for more electrons, so such a state isn't ruled out. At charges of +2 and 0, five of the structures began with this Cd exchanged with a nearby Mg, or sharing its site, or in a further void, between cations. Low-lying results were relaxed at neighbouring charges too. The promising ones were relaxed with r²SCAN+rVV10 too, and were to count only where they lay over 0.05 eV below the best other structure. In VASP's runs with r²SCAN+rVV10, those led to a lower structure than the rest of the search did, by 0.20 eV at +2, 0.05 eV at +1 and 0.48 eV at 0. At +2 this Cd has taken the place of one Mg, and lies 0.12 Å from that site. So the defect is there really Cd on Mg's site, with an interstitial Mg 3.36 Å away. At +2 that Mg has 4 Te at 2.82 Å and 6 Cd at 3.36 to 3.41 Å. At +1 and 0 this Cd still lies between the sites, and has taken no other element's. No barrier between the forms was calculated, so a higher one may persist, with other levels. Not every stable charge has that form, and a level between two forms holds only in equilibrium, since the atoms have to change places. At +1 two structures with this Cd as an ordinary interstitial are about equally low, so which of them the defect takes is uncertain. The distortions that might trap a carrier at +2 were sought only on the Cd and the atoms nearest it, which needn't include the displaced Mg. Once this Cd has the site of one Mg, and that atom lies about 5.0 Å away or more, the two are taken as separate defects, and aren't counted here. Those may together cost less.", "With the Fermi level less than 0.44 eV above the valence-band top its energy is below zero, so it would form until it had pushed the Fermi level back.", "The remaining notes are on the crystal's structure and ground state.", "The ground state's band edges weren't searched for again with spin–orbit coupling, so its gap with that may be too wide."]}, "run_times": {"this_property": ["Our DFT code, r²SCAN single point, 2 runs (16 atoms): 9 s (16 k-points) and 15 s (4×4×4 k-mesh) on 4 vCPUs (AMD EPYC).", "Our DFT code, r²SCAN single point with band energies, 3 runs (16 atoms): from 10 s (16 k-points, bands at 2 k-points) to 31 s (16 k-points, bands at 22 k-points) on 4 vCPUs, summing to 62 s.", "Our DFT code, HSE06 single point (16 atoms, 3×3×3 k-mesh): 90 s on 16 vCPUs (AMD EPYC).", "Our DFT code, r²SCAN DFPT Γ-point phonons, permittivity and Born charges with their ground state (16 atoms, 4×4×4 k-mesh, 4×4×4 k-mesh for the density and further k-points of its own for the field's response): 2.1 min on 16 vCPUs (AMD EPYC).", "pydefect, finite-size charge corrections, 16 runs: 2 to 4 s each on 4 vCPUs, summing to 48 s.", "Its runs, timed or not, include those on the perfect crystal, and any on an element, but not those behind its hull of competing phases."]}}